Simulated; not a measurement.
{"formula": "CdFe2O4", "space_group": "Fd-3m", "property": "relaxed structure and ground state", "method": {"name": "r²SCANh", "program": "dft", "in_general": "The crystal is relaxed with density functional theory in a plane-wave PAW code, using r²SCANh, a hybrid of r²SCAN with a tenth of exact exchange, with spin. DFT starts from a learned potential's guess (PET-MAD or PET-OMat) where that lies near the starting structure, and from the starting structure too where the guess goes far. A few collinear magnetic orders are tried wherever a moment survives, and the relaxation keeps the starting symmetry unless such an order lowers it. All this is at 0 K, for perfectly ordered crystals, without zero-point energy, spin–orbit coupling, a Hubbard U or long-range dispersion forces. Here r²SCAN relaxes each crystal first and searches its magnetic orders. r²SCANh then relaxes it again on a coarser k-mesh, and its energy is corrected to the usual mesh by the change that r²SCAN shows between the two. That leaves an error of about 2 meV per atom in an insulator, and up to 20 in a metal. Where both functionals give a crystal no moments and a gap of over 0.15 eV, and r²SCAN shows that the coarser mesh displaces its structure, that is corrected in the same way."}, "values": {"volume_Å3_per_atom": 11.73, "density_g_per_cm3": 5.82, "formation_energy_eV_per_atom": -1.641, "band_gap_eV": 2.82, "least_direct_gap_eV": 2.89, "magnetic_order": "antiferromagnetic", "net_spin_moment_μB_per_formula_unit": 0.0, "largest_atomic_spin_moment_μB": 4.02}, "structure": {"origin_choice": 2, "cell": {"a": 8.694}, "sites": [["Cd", "8a", 0.125, 0.125, 0.125], ["Fe", "16d", 0.5, 0.5, 0.5], ["O", "32e", 0.2674, 0.2674, 0.2674]], "relaxed_in": "r²SCANh", "starting_structure": "a calculated one from the Materials Project", "before_relaxation": {"space_group": "Fd-3m", "origin_choice": 2, "cell": {"a": 8.736}, "sites": [["Cd", "8a", 0.125, 0.125, 0.125], ["Fe", "16d", 0.5, 0.5, 0.5], ["O", "32e", 0.2672, 0.2672, 0.2672]]}}, "notes_on_the_results": {"notes": ["Relaxed CdFe₂O₄: space group Fd-3m, 14 atoms in the primitive cell, 11.73 Å³ per atom, 5.82 g/cm³", "Neighbours: Cd has 4 O at 2.14 Å [CdO₄ tetrahedron]. Fe has 6 O at 2.03 Å [FeO₆ octahedron, angles 81 to 99°]. O has 3 Fe at 2.03 Å and 1 Cd at 2.14 Å. The shortest Fe–Fe distance is 3.07 Å, Cd–Fe 3.60 Å and Cd–Cd 3.76 Å.", "Formation energy: −1.641 eV per atom, from hcp Cd (space group P6_3/mmc), ferromagnetic bcc Fe (space group Im-3m) and O₂ molecules.", "Magnetism: antiferromagnetic, with no net moment. Spins are opposed in 2/3 of the Fe–Fe pairs at 3.07 Å. The spins form (210) layers 1.0 Å apart, two up and two down. The moments within atomic spheres, whose radii are about 0.4 of each atom's shortest bond and so grow with it, are Fe ±4.02, O ±0.09 μB. r²SCAN searched the magnetic orders from six collinear starts, and its best with opposed spins was then relaxed in r²SCANh, as were parallel spins. In r²SCANh it lies 15.8 meV per Fe below them. In r²SCAN itself, the best order with opposed spins lies 56 meV per Fe below parallel spins.", "This order strains the crystal by up to 0.6%, which is averaged out in the structure above.", "r²SCAN had relaxed the crystal to 11.80 Å³ per atom.", "Band gap (r²SCANh): 2.82 eV, indirect. The least direct gap is 2.89 eV. That is in the zone of the magnetic cell, which is twice as large as the crystal's primitive cell and folds its bands. On this structure r²SCAN's gap is 1.46 eV, and its least direct gap is 1.52 eV."]}, "run_times": {"this_calculation": ["r²SCAN single point, 12 runs: from 6 s (14 atoms, 4×4×4 k-mesh, light settings) to 26 s (28 atoms, 32 k-points, spin-polarised) on 4 vCPUs, summing to 2.8 min.", "r²SCAN single point, 2 runs (28 atoms, 108 k-points, spin-polarised): 11 to 25 s each on 16 vCPUs (AMD EPYC).", "r²SCAN relaxation, 2 runs (spin-polarised, 5 steps): 5 s (14 atoms, 5×5×5 k-mesh) and 15 s (28 atoms, 36 k-points) on 16 vCPUs.", "r²SCANh single point (28 atoms, 32 k-points, spin-polarised): 30 s on 32 vCPUs (AMD EPYC).", "r²SCANh single point (14 atoms, 4×4×4 k-mesh, spin-polarised): 42 s on 16 vCPUs (Intel Xeon).", "PBEsol+U single point, 2 runs (spin-polarised): 5 s (14 atoms, 16 k-points) and 8 s (28 atoms, 8 k-points) on 4 vCPUs (AMD EPYC).", "r²SCANh single point (28 atoms, 32 k-points, spin-polarised): 4.4 min on 32 vCPUs (AMD EPYC).", "r²SCANh single point (14 atoms, 4×4×4 k-mesh, spin-polarised): 60 s on 16 vCPUs (Intel Xeon).", "r²SCANh relaxation (28 atoms, 32 k-points, spin-polarised, 5 steps): 1.7 min on 32 vCPUs (Intel Xeon).", "r²SCANh relaxation (14 atoms, 4×4×4 k-mesh, spin-polarised, 4 steps): 84 s on 16 vCPUs (Intel Xeon).", "r²SCAN single point with band energies, 3 runs (28 atoms, 108 k-points, spin-polarised): from 21 s (bands at 28 k-points) to 34 s (bands at 42 k-points) on 16 vCPUs, summing to 77 s.", "r²SCANh single point with band energies (28 atoms, 32 k-points, bands at 2 k-points, spin-polarised): 2.2 min on 16 vCPUs (Intel Xeon).", "Together these used 5.7 vCPU-hours."]}}